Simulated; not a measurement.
{"formula": "SrCuTiSe3", "space_group": "Cmcm", "property": "Bader charges", "method": {"name": "r²SCAN, with Bader's analysis of the density", "program": "our DFT code", "known_error": "In our tests on over 100 crystals, our DFT code's and VASP's mean charges of an element differed by 0.01 e in the median, and by about 0.3 e at most, in perchlorates, where our DFT code's match a calculation with all the electrons."}, "notes": ["Sites are numbered by element in the order of the structure's list, and are given only where an element's atoms differ by 0.05 e or more.", "A Bader charge is not an oxidation state: in a salt it's usually smaller, and in an alloy it also counts how the atoms share the space.", "Our own script averages the atoms' charges, and gives any maximum of the density on a bond between two like atoms of a non-metal or metalloid to those atoms.", "The remaining notes are on the crystal's structure and ground state.", "r²SCAN can choose the wrong magnetic order, or give one to a crystal that really has none."], "caution": "The crystal's structure or ground state is in some doubt; see the notes after the results.", "values": {"mean_charges_e": {"Sr": 1.52, "Cu": 0.34, "Ti": 1.6, "Se": -1.15}, "charges_of_unlike_sites_e": {"Se1": -1.12, "Se2": -1.17}, "mean_basin_volumes_Å3": {"Sr": 18.8, "Cu": 13.2, "Ti": 11.1, "Se": 29.3}}, "structure": {"cell": {"a": 3.958, "b": 13.346, "c": 9.928}, "sites": [["Sr", "4c", 0, 0.2442, 0.25], ["Cu", "4c", 0, 0.529, 0.25], ["Ti", "4a", 0, 0, 0], ["Se", "4c", 0, 0.9252, 0.25], ["Se", "8f", 0, 0.3686, 0.5518]], "relaxed_in": "r²SCAN", "starting_structure": "a calculated one from the Alexandria database"}, "ground_state": {"method": "r²SCAN", "program": "our DFT code", "energy_above_hull_meV_per_atom": 54, "magnetic_order": "ferromagnetic", "kind_of_order_is_decided_in_this_method": false}, "notes_on_the_results": {"notes": ["The remaining notes are on the crystal's structure and ground state.", "The magnetic order is undecided, since the lowest states are too close to rank with confidence.", "Without a U, the gap in r²SCAN of a compound with moments on an open d shell can be several times too narrow."]}, "run_times": {"this_property": ["Our DFT code, r²SCAN single point with Bader charges (12 atoms, 160 k-points, spin-polarised): 16 s on 16 vCPUs (AMD EPYC)."]}}